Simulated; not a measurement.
{"material": "amorphous Ge₇Se₆₈S₂₅", "nominal_atomic_percent": {"Ge": 7.0, "S": 25.0, "Se": 68.0}, "how_its_cells_were_made": "A learned potential (a NEP) cooled 6 melts of about 100 atoms (starting temperature 1200 K) at 0.7 K/ps, under 0.3 GPa, and another, PET-MAD, annealed them. VASP, in r²SCAN+rVV10 without spin, then relaxed each glass's atoms and volume at 0 K. The melts were cooled under a load, which was chosen to bring six trial glasses near their measured densities. So fast a quench leaves more disorder than a real glass has, and the composition may really crystallise or unmix.", "cell": "Number 4 of 6. One cell's values scatter about the glass's.", "atoms_in_the_cell": {"Ge": 7, "S": 25, "Se": 68}, "structure": {"method": "A learned potential's quench, last relaxed in r²SCAN+rVV10 by our DFT code.", "cubic_cell_side_angstrom": 14.378, "positions_angstrom": {"Ge": [[5.84, 10.35, 9.76], [3.35, 2.58, 13.46], [13.98, 13.75, 10.85], [2.37, 6.57, 3.89], [0.23, 9.19, 2.86], [3.8, 11.75, 13.85], [2.84, 3.55, 2.32]], "S": [[7.64, 3.89, 6.21], [7.86, 9.09, 3.87], [3.97, 5.06, 3.53], [4.11, 12.75, 7.84], [12.51, 12.33, 5.61], [7.7, 0.54, 1.62], [3.59, 13.63, 2.5], [0.57, 9.78, 5.01], [9.68, 0.71, 1.86], [1.09, 9.24, 8.43], [7.06, 5.95, 14.22], [5.82, 12.35, 10.81], [4.38, 2.51, 1.09], [10.1, 6.34, 5.59], [11.35, 10.7, 5.28], [11.02, 4.8, 2.69], [11.98, 8.73, 14.12], [3.28, 7.76, 5.57], [10.29, 7.52, 7.27], [9.2, 0.22, 10.4], [0.07, 6.21, 6.52], [10.61, 5.83, 12.79], [12.57, 8.23, 3.05], [6.96, 11.79, 5.95], [4.98, 5.35, 7.41]], "Se": [[3.81, 1.95, 8.84], [2.38, 13.59, 13.25], [13.34, 13.83, 13.18], [5.84, 6.86, 10.29], [0.08, 4.27, 7.58], [7.44, 5.09, 1.94], [1.69, 1.05, 8.5], [0.45, 5.38, 11.74], [8.0, 11.3, 4.08], [0.5, 11.34, 8.37], [12.29, 13.2, 9.24], [0.32, 7.7, 11.45], [0.28, 0.82, 3.13], [11.85, 9.37, 11.99], [12.18, 4.41, 13.63], [1.88, 2.27, 4.07], [8.33, 11.63, 7.69], [8.36, 3.37, 11.5], [3.08, 13.28, 6.03], [9.69, 6.23, 8.96], [12.2, 3.76, 7.85], [6.99, 2.85, 13.38], [6.01, 11.78, 12.95], [0.36, 11.29, 1.75], [4.13, 7.02, 8.6], [1.02, 2.65, 13.94], [1.32, 4.63, 0.84], [5.79, 8.66, 3.31], [2.76, 9.84, 5.0], [9.4, 3.97, 1.35], [1.31, 12.14, 10.49], [0.36, 1.61, 10.41], [11.37, 10.08, 3.12], [11.61, 3.11, 3.92], [4.2, 10.47, 8.03], [5.16, 6.94, 0.13], [4.1, 4.48, 12.21], [9.65, 10.11, 11.75], [2.35, 4.55, 10.65], [2.56, 9.81, 13.26], [7.14, 3.05, 9.59], [7.91, 5.91, 5.44], [11.13, 0.86, 9.38], [4.73, 13.9, 4.3], [3.61, 3.68, 7.12], [12.95, 2.05, 2.18], [11.52, 14.22, 4.95], [9.76, 0.38, 6.45], [0.18, 5.76, 4.35], [5.34, 8.79, 11.49], [7.81, 9.56, 8.67], [7.59, 0.67, 9.06], [8.95, 11.78, 0.61], [4.25, 11.57, 1.8], [2.01, 7.87, 1.94], [3.89, 0.67, 12.16], [5.82, 9.05, 0.98], [13.82, 8.04, 9.28], [9.44, 12.22, 12.69], [11.65, 5.18, 9.69], [11.94, 2.7, 12.03], [7.72, 0.5, 5.23], [10.29, 7.29, 14.35], [0.48, 10.8, 13.84], [7.17, 0.53, 13.83], [7.67, 2.65, 4.31], [11.35, 0.69, 13.1], [10.55, 12.92, 1.79]]}}, "density": {"method": "The volume that VASP's r²SCAN+rVV10 gave after the learned potential's quench.", "known_error": "It was about 4% under the measured density in 32 chalcogenide glasses and films.", "g_per_cm3": 3.73}, "thermal_conductivity": {"method": "Calculated by the harmonic theory of Allen and Feldman, in r²SCAN+rVV10 without spin, by our plane-wave PAW DFT code. That relaxed the cell's atoms again at its volume, to 0.003 eV/Å, and found its force constants by perturbation theory, at 300 eV and Γ. They were interpolated to 4×4×4 wavevectors, with the long-ranged forces of the Born charges. A mode's diffusivity sums its couplings to the others by the heat flux, and we gave that sum's delta function a Gaussian's standard deviation of 0.39 meV, which is four spacings of the lower half of the modes. The modes have Bose–Einstein statistics, and the structure is frozen at every temperature. Anharmonicity, the long free paths of sound waves, any electrons' heat and a film's interfaces are left out.", "known_error": "It usually reads low, and it failed its check on changes. For about 35 chalcogenide glasses and films at room temperature, it gave a median of about 0.75 of the measured value, and 0.6 to 1.15 for eight in ten. Most bulk selenides read about 0.7, as did Ge₂Sb₂Te₅, the best-measured film, while one laboratory's films and two Te-rich glasses mostly read high. It followed the changes among bulk Ge–Ga–Se glasses, but among like tellurides it did worse than assuming none. Other temperatures are unchecked, and many such glasses soften or crystallise below 600 K.", "at_300_k_w_per_m_k": 0.136, "along_x_y_and_z_at_300_k_w_per_m_k": [0.115, 0.151, 0.142], "by_temperature_w_per_m_k": {"100 K": 0.127, "150 K": 0.132, "200 K": 0.134, "250 K": 0.135, "300 K": 0.136, "400 K": 0.137, "500 K": 0.137, "600 K": 0.137}}, "dielectric_response": {"method": "Perturbation theory in r²SCAN+rVV10 by our DFT code, on one shifted k-point, with the ions' part from the harmonic modes at Γ. One soft mode can dominate that part in a cell.", "known_error": "These weren't checked against measurements, and defect levels in a quenched cell's gap can inflate them. In 99 chalcogenide cells the electronic constant was a median 6% above that of a method in VASP, and the static one 9%.", "electronic_dielectric_constant": 6.41, "static_dielectric_constant": 7.45, "mean_born_charges_e": {"Ge": 2.44, "S": -0.39, "Se": -0.11}}, "run_times": ["r²SCAN+rVV10 relaxation, perturbation theory with a field and Allen–Feldman sums in our DFT code (100 atoms): 956 s on 16 vCPUs (AMD EPYC)."]}